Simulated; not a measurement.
{"step": "CH3N(C)CH2CNCH* + O* → CH3N(C)CH2CNC* + OH*", "face": "Ni(111)", "about": "Part of a network of reactions for the thermal atomic layer deposition of Ni on itself. The slab was cut from the crystal at rev-vdW-DF2's lattice (a = 3.497 Å), and is 6.1 Å thick, with its lowest 50% of atoms held. It's a magnet in rev-vdW-DF2, with up to 0.7 μB on an atom, and the learned potentials that proposed its structures take no spin. In rev-vdW-DF2's tests of this slab with Cl, CO and an adatom, a finer k-mesh than the energies' moved an energy of adsorption by up to 0.01 eV (0.8%), a wider cell (where the site was the same) by 0.007 eV (0.4%), and more held layers by 0.01 eV (0.6%), where the percentages are of those energies' mean size. r²SCAN+rVV10 makes the clean slab a stronger magnet than rev-vdW-DF2 does (0.81 μB an atom against 0.65), and can stand apart on it: counted from CH₄ and H₂, it puts a C atom 0.48 eV higher, against at most 0.13 on the pure metals without spin.", "method": "Plane-wave PAW DFT in our DFT code. rev-vdW-DF2 made the structures and vibrations, from starts that learned potentials proposed, and r²SCAN+rVV10, optB88-vdW and RPBE are single points on those structures. optB88-vdW is close kin to rev-vdW-DF2, so their agreement shows little, and RPBE has no dispersion, so it binds large fragments too weakly. A star marks what is adsorbed. Each fragment is alone in its cell on a clean face, where a film that grows is crowded and rough. Energies are electronic, with no zero-point energy unless they say so. The slab is Ni64, with its lowest 32 atoms held, in a cell of 0.85 nm² by 22.5 Å, with a dipole correction. Its k-mesh is 2×2 shifted for structures and 3×3 shifted for energies, which are extrapolated from a Gaussian smearing of 0.2 eV. Each energy had a search for lower electronic states. rev-vdW-DF2's also tested for a magnet, and the other methods have spin only where it found one. Wavenumbers are with the slab held still, so by the reduced mass the stretch of a bond to one of its atoms is too low, by up to about half where that atom is much the lighter. Reactants and products are each at their lowest found, and apart, from runs that aren't among those timed here. Atoms count as bonded within 1.22 times the sum of their covalent radii plus 0.1 Å, and hollows of different stacking aren't told apart.", "search": "The learned potential PET-MAD began 18 scans and 40 guesses with the bonds half made, and refined the lowest, which it also tried at 24 other places. Another learned potential climbed from 32 copies of the lowest tops. DFT tried 4 of the lowest paths, and a lower one may exist. Moves between sites and conformers are taken to be faster than the step. One calculator jumped between all these structures, which is the likely cause of any warning on its trajectory's energy.", "known_errors": ["Against 15 barriers of small molecules on Ru, Rh, Ir and NiAl, derived from measurements (three are those of functionals that match molecular beams, one of them RPBE), the mean absolute error was 0.41 eV (46% of the mean size) in rev-vdW-DF2, 0.50 (55%) in r²SCAN+rVV10, 0.35 (39%) in optB88-vdW and 0.16 (18%) in RPBE. On average rev-vdW-DF2 put the 7 from the gas 0.56 eV (77%) too low, the 5 splittings on the surface 0.29 eV (31%) too low and the 3 recombinations 0.28 eV (22%) too high. In rev-vdW-DF2, 29 differences between them of over 0.2 eV (0.87 on average) were 58% off, and 86% had the right sign. So rev-vdW-DF2 missed our pass mark (0.2 eV and 25%, with differences under 50% off and 85% right in sign). RPBE met it. Trends between faces are barely tested. No measured case had a halogen, a precursor or a large ligand, or was on Mo or a silicide.", "A random 162 steps were searched again on PET-MAD alone, about three times as hard and from another seed. In rev-vdW-DF2 its top was over 0.1 eV lower (about 14% of a typical barrier) in 24, and that much higher in 11. Only 10 of the lower ones were converged saddles that lead to the products, and those were at most 0.5 eV lower.", "As a test of the program alone, VASP made r²SCAN+rVV10 single points on the same structures for 1099 steps of smaller fragments without spin. Its barriers differed from our DFT code's by a mean 0.004 eV (0.6% of their mean size), and by at most 0.03."], "outcome": "The top is a saddle that was converged on DFT's forces, with a negative curvature along its mode. DFT relaxations from its two sides gave the structures before and after it. Those could stop at 0.05 eV/Å, so either may be a shelf and no true minimum.", "top_above_the_reactants_eV": {"rev-vdW-DF2": 1.28, "r²SCAN+rVV10": 1.21, "optB88-vdW": 1.32, "RPBE": 1.35, "range": "0.14 eV, 11% of their mean size (0.11 eV without RPBE)"}, "reaction_energy_eV": {"rev-vdW-DF2": 0.0, "r²SCAN+rVV10": -0.16, "optB88-vdW": 0.0, "RPBE": 0.03, "range": "0.19 eV, of values near zero (0.16 eV without RPBE)", "signs": "too near zero to tell"}, "rates": {"about": "By transition-state theory, at kT/h over the highest in free energy of the top and the two sides, with no tunnelling, diffusion or count of equivalent paths. Where two fragments meet, a constant is per site, and is to be multiplied by both coverages. The adsorbate's atoms vibrate harmonically on a rigid slab, with imaginary modes and those under 50 cm⁻¹ raised to that, which understates the entropy of what is loosely bound.", "°C": [200, 300, 400], "forward": {"rev-vdW-DF2_zero_point_change_to_the_top_eV": -0.15, "rev-vdW-DF2_prefactor_over_the_top_at_300_°C_per_s": "1.3e+13", "log10_rate_constant_per_s": {"rev-vdW-DF2": [1.1, 3.2, 4.8], "r²SCAN+rVV10": [1.8, 3.9, 5.3], "optB88-vdW": [0.6, 2.8, 4.4], "RPBE": [0.3, 2.6, 4.2], "range": [1.5, 1.3, 1.1], "range_without_RPBE": [1.2, 1.1, 0.9]}}, "backward": {"rev-vdW-DF2_zero_point_change_to_the_top_eV": -0.16, "rev-vdW-DF2_prefactor_over_the_top_at_300_°C_per_s": "1.1e+13", "log10_rate_constant_per_s": {"rev-vdW-DF2": [1.1, 3.2, 4.7], "r²SCAN+rVV10": [0.1, 2.4, 4.0], "optB88-vdW": [0.6, 2.8, 4.4], "RPBE": [0.6, 2.8, 4.4], "range": [1.0, 0.8, 0.7], "range_without_RPBE": [1.0, 0.8, 0.7]}}}, "in_rev-vdW-DF2": {"apart": {"CH3N(C)CH2CNCH*": "C to 3 Ni (×2); C to 2 Ni; N to 1 Ni", "O*": "O to 3 Ni", "CH3N(C)CH2CNC*": "C to 3 Ni (×2); N to 1 Ni; C to 2 Ni", "OH*": "O to 3 Ni"}, "along_the_path": {"before": {"eV_against_the_top_on_the_structures_mesh": -1.05, "parting_C12–H13_Å": 1.11, "forming_H13–O14_Å": 2.7, "bonded": "C to 3 Ni (×2); C to 2 Ni; N to 1 Ni; O to 3 Ni"}, "top": {"eV_against_the_top_on_the_structures_mesh": 0.0, "parting_C12–H13_Å": 1.36, "forming_H13–O14_Å": 1.27, "bonded": "C to 3 Ni (×3); N to 1 Ni; O to 3 Ni"}, "after": {"eV_against_the_top_on_the_structures_mesh": -0.91, "parting_C12–H13_Å": 2.71, "forming_H13–O14_Å": 0.98, "bonded": "C to 3 Ni (×2); C to 2 Ni; N to 1 Ni; O to 2 Ni"}}, "at_the_top": {"bonds_to_the_slab_Å": {"C1–Ni(s)": [1.81, 1.86, 1.91], "C10–Ni(s)": [1.93, 2.25, 2.25], "N11–Ni(s)": [2.09], "C12–Ni(s)": [1.9, 2.02, 2.08], "O14–Ni(s)": [1.87, 1.91, 2.06]}, "own_bonds_Å": {"C1–N2": 1.33, "N2–C3": 1.46, "N2–C7": 1.45, "C7–C10": 1.53, "C10–N11": 1.38, "N11–C12": 1.32, "C12–H13": 1.36}, "bader_charge_e": -1.53, "bader_charges_e": {"C1": 0.14, "N2": -1.12, "C3": 0.34, "C7": 0.36, "C10": 0.19, "N11": -1.17, "C12": 0.08, "O14": -0.96}, "work_function_eV": {"clean": 5.33, "with_it": 4.16}, "d_band_centre_of_the_bonded_atoms_when_clean_eV": -1.46, "moment_of_the_cell_μB": {"clean": 41.45, "with_it": 38.21}, "largest_move_of_a_slab_atom_Å": 0.17, "wavenumbers_cm-1": "1541i 58 94 117 156 188 222 230 245 299 316 342 346 371 407 451 455 488 533 658 864 920 934 977 1066 1087 1097 1167 1201 1203 1254 1322 1378 1395 1423 1429 1500 2890 2922 2929 2983 3051", "structure_Å": "C1 0.00 0.00 1.22; N2 -0.06 0.37 2.50; C3 -0.83 -0.34 3.51; H4 -1.62 0.31 3.91; H5 -1.29 -1.22 3.05; H6 -0.17 -0.66 4.34; C7 0.68 1.57 2.87; H8 0.06 2.18 3.55; H9 1.60 1.29 3.41; C10 1.07 2.43 1.66; N11 2.10 3.28 2.02; C12 2.46 4.39 1.41; H13 1.93 5.59 1.75; O14 1.31 6.62 1.32; Ni(s) 1.25 0.81 0.11; Ni(s) -1.24 0.79 0.01; Ni(s) 0.01 -1.40 0.07; Ni(s) -0.01 2.92 0.14; Ni(s) 2.55 2.86 0.02; Ni(s) 1.20 5.07 -0.02; Ni(s) 3.74 5.03 0.16; Ni(s) -0.03 7.22 0.10; Ni(s) 2.49 7.27 0.01"}}, "run_times": ["a search for a fragment's poses with the learned potential PET-MAD (77 atoms): 729 s on 16 vCPUs (AMD EPYC).", "a search for a step's saddles with the learned potential PET-MAD (78 atoms): 1,475 s on 16 vCPUs (AMD EPYC).", "rev-vdW-DF2 search for a saddle and its ends in our DFT code, with the learned potential PET-MAD choosing the steps, 2 runs (78 atoms): 1,429 to 2,032 s each on 16 vCPUs (AMD EPYC, Intel Xeon).", "rev-vdW-DF2 relaxation of a slab in our DFT code (64 atoms): 78 s on 16 vCPUs (AMD EPYC).", "rev-vdW-DF2 single point on a slab in our DFT code, with a search for lower electronic states, 3 runs (64 to 78 atoms): 145 to 590 s each on 16 vCPUs (AMD EPYC, Intel Xeon).", "r²SCAN+rVV10 single point on a slab in our DFT code, with a search for lower electronic states, 2 runs (64 to 78 atoms): 550 to 580 s each on 16 vCPUs (AMD EPYC, Intel Xeon).", "optB88-vdW single point on a slab in our DFT code, with a search for lower electronic states, 2 runs (64 to 78 atoms): 158 to 221 s each on 16 vCPUs (AMD EPYC).", "RPBE single point on a slab in our DFT code, with a search for lower electronic states, 2 runs (64 to 78 atoms): 186 to 316 s each on 16 vCPUs (Intel Xeon).", "searches for saddles and their ends with a learned potential, and not DFT (78 atoms): 19 s on one shared H100.", "rev-vdW-DF2 force constants of an adsorbate by finite differences in our DFT code, 3 runs (78 atoms): 618 to 2,482 s each on 16 vCPUs (AMD EPYC, Intel Xeon)."]}